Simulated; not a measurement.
{"material": "amorphous Hf₇₅Si₁₇Zr₈ oxide", "family": "amorphous high-κ oxides", "design": {"base": "Hf", "second": "Si", "second_percent": 17, "third": "Zr", "third_percent": 8, "fourth": null, "fourth_percent": 0, "nitrogen": 0}, "nominal_atomic_percent": {"Hf": 25.0, "O": 66.67, "Si": 5.67, "Zr": 2.67}, "method": "The learned potential PET-MAD-S 1.6 cooled 6 melts of about 100 atoms (starting temperature 4100 to 4400 K) at 89 to 98 K/ps, with its pressure corrected to DFT's, to 45% of their starting temperature, and then to 300 K in a few ps. r²SCAN+rVV10 then relaxed each glass's atoms and volume at 0 K. Springs kept the hot anions from pairing. So fast a quench leaves more disorder than a real glass has, and the composition may really crystallise or unmix. VASP then calculated the cells in r²SCAN+rVV10 at one k-point, without spin. A cell counts as relaxed if no force is over 0.15 eV/Å. A learned potential proposes how the ions follow a strain or a field, and directions in which it slides are pinned. That can leave one cell's modulus a fifth too high. The moduli are Voigt's averages, an upper bound. Neighbours are counted within 1.32 times the cation's usual distance to its three nearest anions, and their means are over the cations. The mean bond length averages each kind of bond's median. The formation energy is from the elements' crystals and molecules, whose runs had their own cutoff and k-meshes, with no correction. The electrons' responses are plain r²SCAN's. The spectrum is of independent electrons on a finer mesh, with the empty bands raised by HSE06's shift. Tauc's line is fitted where α is 30,000 to 200,000 per cm, and no gap is given where it ends well below the cells' lowest transitions. The index is at 633 nm, from ε∞ in a finite field, with that spectrum's dispersion.", "check_against_measurements": {"summary": "Against measurements on dense films and bulk glasses of oxides and oxynitrides, this method's mean error, and its root-mean-square error in a change, were: density 1% low and 5% (45 cases); Young's modulus 18% low and 21% (29 cases); index 1% high and 3% (34 cases); dielectric constant κ 3% low and 37% (76 cases); Tauc gap 13% low and 23% (31 cases, and 1 with no value). Over amorphous materials of all sorts, they were 1% high and 2% for 50 bond lengths, and 1% high and 13% for 53 coordination numbers. No formation energy or thermal conductivity was compared.", "properties": {"density": {"bar": "met", "least_change_taken_as_resolved": "12%"}, "Young's modulus": {"bar": "missed, with an error in a change of 21% (23% among films), against a bar of 11% and 64% for predicting no change", "least_change_taken_as_resolved": "26%"}, "refractive index": {"bar": "missed, with an error in a change of 4.1% among films, against a bar of 3.5% and 19% for predicting no change", "least_change_taken_as_resolved": "7%"}, "dielectric constant κ": {"bar": "missed, with an error in a change of 37% (45% among films), against a bar of 15% and 90% for predicting no change", "least_change_taken_as_resolved": "57%"}, "Tauc gap": {"bar": "missed, with an error in a change of 23%, against a bar of 9% and 39% for predicting no change", "least_change_taken_as_resolved": "26%"}, "mean bond length": {"bar": "missed, with an error in a change of 2.7% among films, against a bar of 2% and 22% for predicting no change", "least_change_taken_as_resolved": "4%"}, "mean coordination number": {"bar": "missed, with an error in a change of 13% (15% among films), against a bar of 10% and 69% for predicting no change", "least_change_taken_as_resolved": "17%"}}}, "density_g_per_cm3": {"mean": 7.942, "standard_error": 0.111, "cells": 6}, "youngs_modulus_gpa": {"mean": 131.331, "standard_error": 4.989, "cells": 6}, "refractive_index": {"mean": 2.016, "standard_error": 0.014, "cells": 4}, "static_dielectric_constant": {"mean": 16.449, "standard_error": 0.685, "cells": 4}, "tauc_gap_ev": {"mean": 5.597, "standard_error": 0.063, "cells": 4}, "mean_coordination": {"mean": 6.04, "standard_error": 0.051, "cells": 6}, "mean_bond_length_angstrom": {"mean": 2.054, "standard_error": 0.005, "cells": 6}, "formation_energy_ev_per_atom": {"mean": -3.582, "standard_error": 0.006, "cells": 6}, "reuss_lower_bound_on_youngs_modulus_gpa": 109.933, "neighbours": {"Hf": {"O": {"number": 6.453, "median_distance_angstrom": 2.107}}, "O": {"Hf": {"number": 2.42, "median_distance_angstrom": 2.107}, "Si": {"number": 0.35, "median_distance_angstrom": 1.636}, "Zr": {"number": 0.25, "median_distance_angstrom": 2.128}}, "Si": {"O": {"number": 4.118, "median_distance_angstrom": 1.636}}, "Zr": {"O": {"number": 6.25, "median_distance_angstrom": 2.128}}}, "spectrum": {"note": "Near and below the gap it includes the defect states that so fast a quench leaves.", "photon_energy_ev": [4.6, 5.1, 5.6, 6.1, 6.6, 7.1, 7.6, 8.1, 8.6], "epsilon_2": [0.0, 0.0, 0.031, 0.343, 1.247, 2.488, 3.86, 4.553, 4.857]}, "notes_on_the_results": {"remarks": ["HSE06's highest filled and lowest empty levels at Γ, which may be a defect's, lie 5.38, 5.30, 5.81, 5.33 eV apart in the cells. It puts the six levels on each side of the gap 1.14 eV further apart, on average, than r²SCAN does.", "Tauc's line is fitted to the cells' mean r²SCAN spectrum of independent electrons, raised by that much, where α is 30,000 to 200,000 cm⁻¹. α first reaches 10,000 cm⁻¹ at 5.75 eV and 100,000 cm⁻¹ at 6.40 eV.", "The cells' own indices are 1.976, 2.028, 2.042, 2.018, and those cells' mean density is 8.029 g/cm³."]}, "run_times": ["melt and quench on the learned potential PET-MAD-S 1.6 (with VASP's single points, to correct its pressure), 6 runs (99 to 102 atoms): 6,581 to 7,286 s each on 4 vCPUs (AMD EPYC).", "r²SCAN+rVV10 relaxation in VASP, 6 runs (99 to 102 atoms): 382 to 2,303 s each on 16 vCPUs (AMD EPYC).", "r²SCAN response to a field in VASP, 4 runs (99 to 102 atoms): 1,429 to 2,939 s each on 16 vCPUs (AMD EPYC).", "r²SCAN+rVV10 force constants in VASP, 4 runs (99 to 102 atoms): 533 to 1,309 s each on 16 vCPUs (AMD EPYC, Intel Xeon).", "r²SCAN+rVV10 elastic constants in VASP, 6 runs (99 to 102 atoms): 954 to 2,277 s each on 16 vCPUs (AMD EPYC, Intel Xeon).", "HSE06 levels in VASP, 4 runs (99 to 102 atoms): 183 to 259 s each on 16 vCPUs (AMD EPYC, Intel Xeon).", "r²SCAN optical spectrum in VASP, 4 runs (99 to 102 atoms): 731 to 986 s each on 16 vCPUs (AMD EPYC, Intel Xeon)."]}